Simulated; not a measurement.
{"property": "formation energy and charge levels of a defect in a 2D semiconductor or insulator", "host": "monolayer MoTe₂ (2H)", "formula": "MoTe2", "defect": "S on a site of Te beside a vacancy on a site of Te in the same plane of atoms", "symbol": "S_Te–v_Te", "series": ["Atoms on a site of Te, beside a vacancy on a site of Te in the same plane of atoms, in monolayer MoTe₂, with what is put in changing", "Monolayers with S on the site of an anion beside a vacancy on the site of an anion in the same plane of atoms, with the host changing"], "method": "Plane-wave PAW DFT in our DFT code, on a free-standing monolayer that repeats only in its plane, with no symmetry and no vibrations. r²SCAN+rVV10 made 101 rough relaxations in a cell of 36 sites at one k-point, from different sites, remade bonds, random moves and net spins, and from the lowest neutral shapes among 120 relaxations in a learned potential. The search had no starts from the learned potential PET-MAD. In 3,051 other cases its starts gave a neutral form over 0.1 eV (4% of a typical gap) below the other first starts' in 1.0%, and such a form of another defect in 2.4%. That test covered only neutral states. r²SCAN+rVV10 relaxed the lowest few at each charge in the main cell of 108 sites at Γ, and HSE06, which has no dispersion here, relaxed the lowest few of those, and each charge's shape at the next. r²SCAN+rVV10 also tried HSE06's lowest. rev-vdW-DF2 relaxed only r²SCAN+rVV10's lowest, or failing that HSE06's. Each of these three functionals has its own lattice, which is held. Forces were brought under 0.025 eV/Å. The charges from −2 to +2 were tried. The screened hybrid is a single point on HSE06's structure. It is r²SCAN with a share of exact exchange that follows the sheet's calculated screening, from 5% at short range to 100% at long range. Spin–orbit coupling is only in the values that name it, which are single points with any moment along the normal. Each listed charge's lowest state in the main cell was tested by our DFT code's search for lower electronic states. A charged cell is corrected to a lone defect by our own form of the dielectric-slab correction (after Komsa and others, Phys. Rev. X 4, 031044), with r²SCAN+rVV10's static polarisabilities and the far atoms' potentials.", "lab_check_and_known_error": "This kind missed its lab check for levels, sites and ionisation energies, and passed it for the type of doping. The levels were measured by tunnelling in Mo and W dichalcogenides on substrates, while these sheets are free, and are themselves uncertain by 0.1 to 0.35 eV. With spin–orbit shifts added, HSE06's one-electron levels missed 21 measured depths by 0.30 eV on average (14% of the gap, against a mark of 10%), mostly by being shallower, and ordered 87% of clearly different pairs rightly. Its charge transition levels missed 12 by 0.29 eV (15%), the screened hybrid's by 0.27 (14%), and both ordered only 55% rightly. HSE06 had the measured type of doping in 24 of 26 cases, and the site, shape or spin in 10 of 14, some of them measured on thicker crystals, and two hosts' ionisation energies missed by 3% on average. Before doubtful measurements were set aside those were 25 of 29, 10 of 15 and, for three hosts, 6%. No formation energy was checked against a measurement. In r²SCAN+rVV10, and mostly in Mo and W dichalcogenides, a cell about twice as large moved formation energies and levels by 0.02 eV on average (under 1% of the mean energy or gap), though a shallow carrier's can move by 0.2. In that functional VASP repeated 49 formation energies to 0.02 eV on average (0.7% of their mean size), and 99 levels to under 0.01 eV (0.3% of the gap). In 59 cases from across this kind, a search with three times the starts found an HSE06 state that was over 0.1 eV lower (4% of a typical gap) at 10 of 195 charges, by up to 0.85 eV, though at none in a Mo or W dichalcogenide.", "definitions": "A defect counts as named while its guests stay near their sites and no other atom leaves its own by most of a bond. Other defects of the same atoms, such as swaps, weren't searched in full. Charge transition levels are thermodynamic, between the lowest shapes and spins found at each charge, and include the weakly screened energy of charging a sheet in vacuum. Of the band gaps, only the screened hybrid's and G₀W₀'s have that energy too, so a level just beyond another method's edge (a negative depth) can be inside a free sheet's gap. The screened hybrid's depths can be a few tenths of an eV too large, as its gap is mostly wider than G₀W₀'s and lacks spin–orbit coupling. A substrate or a dielectric would narrow the gap, and make donors and acceptors shallower. A carrier spreads over the cell if its mean weight on the outer half of the atoms is over 60% of that on all. A charge that is only such a carrier isn't counted, and a method that doesn't hold a charge has no value for its levels. A defect that is positive at mid-gap acts as a donor, and one that is negative as an acceptor, while a neutral one may still be a deep trap. There two charges are given where a level lies within 0.1 eV, and a neutral defect's spread carrier counts as given up. The screening length is 2π times the in-plane polarisability. One-electron levels are Kohn–Sham eigenvalues above that method's valence band, aligned by the far atoms with no charge correction. They're among the ten bands on either side of the last filled one, less those that spread over the cell. Without spin or spin–orbit coupling each holds two electrons. HSE06's solid reservoirs have r²SCAN+rVV10's cells, which are scaled to its own minimum unless they hold layers, chains or molecules. In a limit that is rich in one of the host's elements, the monolayer sets the other's, and no further compound is considered. A method in which the monolayer is unstable against its elements has no such limits. Heights count from the bent sheet, and nearest atoms are in Å from the defect's middle, with z along the normal. Moments are Hirshfeld's. A small v is a vacancy.", "notes": ["S_Te–v_Te(-1) has opposed moments in HSE06, which favours them, so it may be a broken-symmetry stand-in for the true spin state. Its largest moment is 1.0 μB there, and 0.8 in r²SCAN+rVV10.", "At the charge +2, HSE06 didn't hold a further hole at the defect.", "In the screened hybrid the charge +1 is stable over less than 0.15 eV, which is within the method's error."], "host_values": {"lattice_constants_Å": {"HSE06": [3.512], "r²SCAN+rVV10": [3.54], "rev-vdW-DF2": [3.538]}, "bonds_in_HSE06_Å": {"Mo–Te": [2.7]}, "band_gap_eV": {"HSE06": 1.57, "screened hybrid": 1.9, "r²SCAN+rVV10": 1.17, "rev-vdW-DF2": 1.11, "r²SCAN+rVV10 with spin–orbit coupling": 1.04, "G₀W₀ from r²SCAN, on HSE06's structure": 1.67}, "valence_band_from_the_vacuum_eV": {"HSE06": -5.22, "screened hybrid": -5.4, "r²SCAN+rVV10": -5.08, "rev-vdW-DF2": -5.08, "r²SCAN+rVV10 with spin–orbit coupling": -4.95}, "static_screening_length_in_r²SCAN+rVV10_Å": 67.6, "carriers_trapped_by_the_perfect_sheet": {"about": "In the same cells and methods, the sheet with no defect was searched for a pair of holes or of electrons that traps itself, from joined atoms and broken bonds, and in HSE06 for a single carrier, from a few distortions. A positive depth means that they are lower trapped than in the band, and a negative one that the state is metastable. No barrier to trapping was calculated, and none of this was checked against a measurement.", "states": [{"carriers": "an electron", "structure_in_HSE06": "No bond is made or broken. The largest moment is 0.78 μB, on Mo.", "transition": "(0/-1)", "below_the_conduction_band_eV": {"HSE06": -0.06, "screened hybrid": 0.02}}, {"carriers": "two electrons", "structure_in_HSE06": "No bond is made or broken. The largest moment is 0.80 μB, on Mo.", "transition": "(0/-2)", "below_the_conduction_band_eV": {"HSE06": -0.33, "screened hybrid": -0.24}}]}, "formation_energy_eV_per_formula_unit": {"HSE06": -1.0, "r²SCAN+rVV10": -0.66, "rev-vdW-DF2": -0.53}}, "formation_energy_when_neutral_eV": {"from α-S and solid Te (P3_121)": {"HSE06": 1.81, "r²SCAN+rVV10": 1.66, "rev-vdW-DF2": 1.44}, "on the two limits": "They are lower bounds, since a guest's own compounds with the host's elements may form first, which can raise them by several eV.", "Mo-rich, with S from α-S": {"HSE06": 0.81, "r²SCAN+rVV10": 1.0, "rev-vdW-DF2": 0.91}, "Te-rich, with S from α-S": {"HSE06": 1.81, "r²SCAN+rVV10": 1.66, "rev-vdW-DF2": 1.44}}, "energy_to_part_it_into_its_two_neutral_defects_eV": {"HSE06": -0.02, "r²SCAN+rVV10": -0.01, "rev-vdW-DF2": -0.01}, "charge_with_the_Fermi_level_at_mid_gap": {"HSE06": "0", "screened hybrid": "0", "r²SCAN+rVV10": "0", "rev-vdW-DF2": "0"}, "charges_stable_within_the_gap": {"HSE06": [0, -1], "screened hybrid": [1, 0, -1]}, "charge_transition_levels": [{"transition": "(+1/0)", "from_the_vacuum_eV": {"HSE06": -5.38, "screened hybrid": -5.4, "r²SCAN+rVV10": -5.39}, "above_the_valence_band_eV": {"HSE06": -0.17, "screened hybrid": 0.0, "r²SCAN+rVV10": -0.32}, "below_the_conduction_band_eV": {"HSE06": 1.74, "screened hybrid": 1.9, "r²SCAN+rVV10": 1.49}}, {"transition": "(0/-1)", "from_the_vacuum_eV": {"HSE06": -4.22, "screened hybrid": -4.1, "r²SCAN+rVV10": -4.13, "rev-vdW-DF2": -4.05, "r²SCAN+rVV10 with spin–orbit coupling": -4.11}, "above_the_valence_band_eV": {"HSE06": 1.0, "screened hybrid": 1.3, "r²SCAN+rVV10": 0.95, "rev-vdW-DF2": 1.03, "r²SCAN+rVV10 with spin–orbit coupling": 0.84}, "below_the_conduction_band_eV": {"HSE06": 0.57, "screened hybrid": 0.61, "r²SCAN+rVV10": 0.23, "rev-vdW-DF2": 0.08, "r²SCAN+rVV10 with spin–orbit coupling": 0.2}}, {"transition": "(-1/-2)", "from_the_vacuum_eV": {"HSE06": -3.33, "screened hybrid": -3.31, "r²SCAN+rVV10": -3.35, "rev-vdW-DF2": -3.28, "r²SCAN+rVV10 with spin–orbit coupling": -3.33}, "above_the_valence_band_eV": {"HSE06": 1.89, "screened hybrid": 2.09, "r²SCAN+rVV10": 1.73, "rev-vdW-DF2": 1.8, "r²SCAN+rVV10 with spin–orbit coupling": 1.61}, "below_the_conduction_band_eV": {"HSE06": -0.32, "screened hybrid": -0.19, "r²SCAN+rVV10": -0.56, "rev-vdW-DF2": -0.7, "r²SCAN+rVV10 with spin–orbit coupling": -0.58}, "notes_on_the_results": {"caution": ["In HSE06 and the screened hybrid the perfect sheet's own level for trapped electrons is deeper than this one or within 0.2 eV of it, so in this step the defect holds them little better, if at all."]}}], "agreement_of_the_methods": "HSE06, r²SCAN+rVV10 and rev-vdW-DF2 agree on the sign of the formation energy from the elements, and span 0.37 eV, or 20% of the largest. HSE06, screened hybrid, r²SCAN+rVV10 and rev-vdW-DF2 agree on its charge at mid-gap. From the vacuum, the 3 functionals' (+1/0) levels span 0.02 eV, or 1% of HSE06's gap. From the vacuum, the 4 functionals' (0/-1) levels span 0.17 eV, or 11% of HSE06's gap. From the vacuum, the 4 functionals' (-1/-2) levels span 0.07 eV, or 4% of HSE06's gap.", "states": [{"charge": 1, "method": "HSE06", "net_spin_μB": 1, "structure": "One S lies 0.43 Å inwards and 0.05 Å sideways from a site of Te, with 3 Mo at 2.37 (×2) and 2.39 Å. A site of Te is empty, and around it Mo–Mo is 3.45, 3.48 and 3.58 Å, against 3.51 Å in the perfect sheet. The two sites are 3.52 Å apart, in one plane of atoms.", "largest_moments_μB": ["Mo 0.41", "Mo 0.36", "Mo 0.20", "Mo -0.08", "Mo 0.07", "Mo -0.06", "Mo -0.06"], "Bader_charges_e": ["S -0.80"], "one_electron_levels_in_the_gap_eV": {"HSE06": ["0.93 (×2): up, empty, 70% on Mo, 28% on Te", "0.44: down, empty, 73% on Mo, 25% on Te", "1.30: down, empty, 72% on Mo, 26% on Te", "1.39: down, empty, 72% on Mo, 27% on Te"]}, "charge_correction_eV": 0.63, "nearest_atoms": ["S 0.86 -1.51 1.27", "Mo -0.76 -0.57 -0.19", "Mo 2.50 -0.52 -0.15", "Mo 0.91 -3.46 -0.11", "Mo -2.59 2.51 -0.12", "Mo 0.86 2.50 -0.15", "Te 0.88 -1.57 -2.06", "Te -2.46 -1.45 1.70", "Te 2.49 1.44 1.70", "Te 4.28 -1.50 1.68", "Te 0.86 4.44 1.73", "Te -4.27 1.52 1.74", "Te -2.58 4.46 1.74", "Te -0.82 -4.51 1.72", "Te 2.61 -4.52 1.73", "Te -0.87 1.50 -1.90"], "next_states_found": [{"higher_by_eV": {"HSE06": 0.16}, "net_spin_μB": 3, "structure": "One Mo lies 0.06 Å from the sheet's middle plane, with 1 S at 2.42 Å, 2 Mo at 2.62 and 2.68 Å and 6 Te at 2.71 (×2), 2.73, 2.91 and 2.94 (×2) Å. One Te lies in the sheet's middle plane, with 3 Mo at 2.60 (×2) and 2.94 Å. One S lies 0.41 Å inwards and 0.24 Å sideways from a site of Te, with 3 Mo at 2.42 Å. A site of Mo is empty, and around it Te–Te is 3.60 and 3.94 Å, against 3.51 and 3.57 Å in the perfect sheet. A site of Te is empty, and around it Mo–Mo is 4.10 Å, against 3.51 Å in the perfect sheet. A site of Te is empty, and around it Mo–Mo is 4.10 Å, against 3.51 Å in the perfect sheet. Its moments are opposed (a broken-symmetry state), so this isn't a true gap between multiplets."}, {"higher_by_eV": {"HSE06": 0.26}, "net_spin_μB": 1, "structure": "One Mo lies 0.06 Å along the normal and 1.39 Å sideways from a site of Mo, with 1 S at 2.42 Å, 2 Mo at 2.62 and 2.68 Å and 6 Te at 2.71 (×2), 2.72, 2.91, 2.93 and 2.95 Å. One Te lies in the sheet's middle plane, with 3 Mo at 2.60, 2.62 and 2.95 Å. One S lies 0.41 Å inwards and 0.23 Å sideways from a site of Te, with 3 Mo at 2.41 Å. A site of Te is empty, and around it Mo–Mo is 4.17 Å, against 3.51 Å in the perfect sheet. A site of Te is empty, and around it Mo–Mo is 4.17 Å, against 3.51 Å in the perfect sheet. Its moments are opposed (a broken-symmetry state), so this isn't a true gap between multiplets."}]}, {"charge": 0, "method": "HSE06", "net_spin_μB": 0, "structure": "One S lies 0.44 Å inwards and 0.11 Å sideways from a site of Te, with 3 Mo at 2.37, 2.40 and 2.42 Å. A site of Te is empty, and around it Mo–Mo is 3.20, 3.24 and 3.33 Å, against 3.51 Å in the perfect sheet. The two sites are 3.52 Å apart, in one plane of atoms.", "Bader_charges_e": ["S -0.81"], "one_electron_levels_in_the_gap_eV": {"HSE06": ["1.31: empty, 71% on Mo, 26% on Te", "1.39: empty, 73% on Mo, 26% on Te"], "r²SCAN+rVV10 with spin–orbit coupling": ["0.79 (×2): empty", "0.88 (×2): empty"]}, "nearest_atoms": ["S 0.85 -1.48 1.22", "Mo 2.53 -0.57 -0.17", "Mo -0.76 -0.47 -0.24", "Mo 0.89 -3.48 -0.13", "Mo -2.45 2.40 -0.17", "Mo 0.76 2.40 -0.19", "Te 0.88 -1.57 -2.07", "Te 2.44 1.40 1.66", "Te -2.43 -1.42 1.65", "Te 0.84 4.37 1.68", "Te -4.19 1.48 1.69", "Te -2.53 4.38 1.69", "Te 4.29 -1.53 1.68", "Te -0.80 -4.51 1.72", "Te 2.61 -4.52 1.71", "Te -0.85 1.47 -2.09"]}, {"charge": -1, "method": "HSE06", "net_spin_μB": 1, "structure": "One S lies 0.44 Å inwards and 0.06 Å sideways from a site of Te, with 3 Mo at 2.38 and 2.40 (×2) Å. A site of Te is empty, and around it Mo–Mo is 3.38 and 3.54 (×2) Å, against 3.51 Å in the perfect sheet. The two sites are 3.51 Å apart, in one plane of atoms.", "largest_moments_μB": ["Mo 1.02", "Mo 0.98", "Mo -0.91", "Mo -0.20", "Mo -0.05"], "Bader_charges_e": ["S -0.82"], "one_electron_levels_in_the_gap_eV": {"HSE06": ["0.28: up, filled, 68% on Mo, 31% on Te", "0.09: down, filled, 74% on Mo, 25% on Te", "1.51: down, empty, 80% on Mo, 19% on Te"], "r²SCAN+rVV10 with spin–orbit coupling": ["0.39: filled"]}, "charge_correction_eV": 0.65, "nearest_atoms": ["S 0.85 -1.50 1.22", "Mo 2.55 -0.58 -0.16", "Mo -0.79 -0.59 -0.27", "Mo 0.91 -3.48 -0.14", "Mo -2.54 2.49 -0.17", "Mo 0.84 2.56 -0.22", "Te 2.46 1.44 1.64", "Te 0.93 -1.58 -2.10", "Te -2.46 -1.42 1.67", "Te -4.22 1.51 1.71", "Te -2.54 4.45 1.70", "Te 0.84 4.45 1.71", "Te 4.30 -1.52 1.69", "Te -0.81 -4.49 1.69", "Te 2.61 -4.51 1.71", "Te -0.85 1.48 -1.99"], "next_states_found": [{"higher_by_eV": {"HSE06": 0.16}, "net_spin_μB": 3, "structure": "One S lies 0.42 Å inwards from a site of Te, with 3 Mo at 2.39 Å. A site of Te is empty, and around it Mo–Mo is 3.69 (×2) and 3.81 Å, against 3.51 Å in the perfect sheet. The two sites are 3.51 Å apart, in one plane of atoms."}]}, {"charge": -2, "method": "HSE06", "net_spin_μB": 2, "structure": "One S lies 0.43 Å inwards and 0.06 Å sideways from a site of Te, with 3 Mo at 2.38 and 2.41 (×2) Å. A site of Te is empty, and around it Mo–Mo is 3.39, 3.42 and 3.53 Å, against 3.51 Å in the perfect sheet. The two sites are 3.51 Å apart, in one plane of atoms. The sheet bends by 0.1 Å across the cell.", "largest_moments_μB": ["Mo 0.94", "Mo 0.87", "Mo 0.84", "Mo -0.30", "Mo -0.27", "Mo -0.20"], "Bader_charges_e": ["S -0.83"], "one_electron_levels_in_the_gap_eV": {"HSE06": ["0.51: up, filled, 71% on Mo, 27% on Te", "0.57: up, filled, 73% on Mo, 26% on Te", "0.14: down, filled, 76% on Mo, 24% on Te", "0.54: down, filled, 75% on Mo, 23% on Te"], "r²SCAN+rVV10 with spin–orbit coupling": ["0.35: filled", "0.56: filled", "0.64: filled"]}, "charge_correction_eV": 2.62, "nearest_atoms": ["S 0.86 -1.49 1.22", "Mo 2.57 -0.60 -0.17", "Mo -0.74 -0.55 -0.29", "Mo 0.91 -3.48 -0.14", "Mo -2.56 2.47 -0.21", "Mo 0.83 2.49 -0.23", "Te -2.45 -1.40 1.64", "Te 2.44 1.41 1.63", "Te 0.93 -1.59 -2.10", "Te 0.82 4.41 1.67", "Te -4.23 1.50 1.68", "Te -2.55 4.42 1.67", "Te -0.81 -4.48 1.69", "Te 4.30 -1.53 1.69", "Te 2.60 -4.51 1.70", "Te -0.87 1.49 -2.04"], "next_states_found": [{"higher_by_eV": {"HSE06": 0.08}, "net_spin_μB": 0, "structure": "One S lies 0.39 Å inwards and 0.07 Å sideways from a site of Te, with 3 Mo at 2.38 (×2) and 2.41 Å. A site of Te is empty, and around it Mo–Mo is 3.32, 3.57 and 3.66 Å, against 3.51 Å in the perfect sheet. The two sites are 3.51 Å apart, in one plane of atoms. Its moments are opposed (a broken-symmetry state), so this isn't a true gap between multiplets."}, {"higher_by_eV": {"HSE06": 0.35}, "net_spin_μB": 0, "structure": "One S lies 0.42 Å inwards from a site of Te, with 3 Mo at 2.36 and 2.41 (×2) Å. A site of Te is empty, and around it Mo–Mo is 2.94, 3.40 and 3.54 Å, against 3.51 Å in the perfect sheet. The two sites are 3.51 Å apart, in one plane of atoms. Of the host's atoms, these have drawn together: Mo–Mo from 3.51 to 2.94 Å. The sheet bends by 0.2 Å across the cell."}]}], "lowest_neutral_shapes_of_the_search": [{"method": "r²SCAN+rVV10, roughly, in the small cell", "above_the_lowest_eV": 0.0, "net_spin_μB": 0, "structure": "One S lies 0.42 Å inwards and 0.08 Å sideways from a site of Te, with 3 Mo at 2.39 and 2.42 (×2) Å. A site of Te is empty, and around it Mo–Mo is 3.27, 3.33 and 3.41 Å, against 3.54 Å in the perfect sheet. The two sites are 3.54 Å apart, in one plane of atoms."}, {"method": "r²SCAN+rVV10, roughly, in the small cell", "above_the_lowest_eV": 0.46, "net_spin_μB": 2, "structure": "One Mo lies in the sheet's middle plane, with 1 S at 2.42 Å, 2 Mo at 2.62 and 2.69 Å and 6 Te at 2.71 (×2), 2.74, 2.93 and 2.96 (×2) Å. One Te lies in the sheet's middle plane, with 3 Mo at 2.60 (×2) and 2.95 Å. One S lies 0.36 Å inwards and 0.25 Å sideways from a site of Te, with 3 Mo at 2.42 (×2) and 2.44 Å. A site of Mo is empty, and around it Te–Te is 3.64 and 3.88 Å, against 3.54 and 3.59 Å in the perfect sheet. A site of Te is empty, and around it Mo–Mo is 3.90 Å, against 3.54 Å in the perfect sheet. A site of Te is empty, and around it Mo–Mo is 3.90 Å, against 3.54 Å in the perfect sheet. Of the host's atoms, these have drawn together: Mo–Mo from 3.54 to 3.18 Å."}, {"method": "r²SCAN+rVV10, roughly, in the small cell", "above_the_lowest_eV": 0.66, "net_spin_μB": 4, "structure": "One S lies 0.35 Å inwards from a site of Te, with 3 Mo at 2.38 and 2.41 (×2) Å. A site of Te is empty, and around it Mo–Mo is 3.76 (×2) and 3.99 Å, against 3.54 Å in the perfect sheet. The two sites are 3.54 Å apart, in one plane of atoms."}, {"method": "r²SCAN+rVV10, roughly, in the small cell", "above_the_lowest_eV": 0.93, "net_spin_μB": 0, "structure": "One Te lies 1.67 Å inwards and 0.08 Å sideways from a site of Te, with 3 Mo at 2.57 Å. One S lies 0.30 Å inwards and 0.07 Å sideways from a site of Te, with 3 Mo at 2.37 and 2.42 (×2) Å. A site of Te is empty, and around it Mo–Mo is 4.37, 4.42 and 4.55 Å, against 3.54 Å in the perfect sheet. Of the host's atoms, these have drawn together: Mo–Mo from 3.54 to 3.08 Å, Mo–Mo from 3.54 to 3.10 Å, Mo–Mo from 3.54 to 3.12 Å and Mo–Mo from 3.54 to 3.13 Å."}], "run_times": ["r²SCAN+rVV10 single point in our DFT code (36 atoms): 14 s on 4 vCPUs (AMD EPYC).", "r²SCAN+rVV10 rough relaxations of the search, up to eight in turn, in our DFT code, 21 runs (35 atoms): 54 to 1,154 s each on 4 vCPUs (AMD EPYC 9755).", "relaxations with a learned potential, and not DFT (35 atoms): 2 s on one shared H100.", "r²SCAN+rVV10 single point in our DFT code, 6 runs (107 to 108 atoms): 43 to 233 s each on 16 vCPUs (AMD EPYC, AMD EPYC 9755, Intel Xeon 6975P-C).", "r²SCAN+rVV10 relaxation in our DFT code, 17 runs (107 atoms): 203 to 1,301 s each on 16 vCPUs (AMD EPYC 9755, Intel Xeon 6975P-C).", "HSE06 single point in our DFT code (108 atoms): 14 s on one H100.", "HSE06 relaxation in our DFT code, 13 runs (107 atoms): 12 to 37 s each on one H100.", "HSE06 search for a lower electronic state in our DFT code, 5 runs (107 atoms): 56 to 90 s each on one H100.", "r²SCAN+rVV10 search for a lower electronic state in our DFT code, 5 runs (107 atoms): 600 to 2,283 s each on 16 vCPUs (AMD EPYC 9755, Intel Xeon 6975P-C).", "screened hybrid single point in our DFT code (108 atoms): 31 s on one H200.", "screened hybrid single point with a search for a lower electronic state in our DFT code, 4 runs (107 atoms): 58 to 186 s each on one H100.", "rev-vdW-DF2 single point in our DFT code (108 atoms): 26 s on 16 vCPUs (AMD EPYC).", "rev-vdW-DF2 relaxation with a search for a lower electronic state in our DFT code, 4 runs (107 atoms): 134 to 719 s each on 16 vCPUs (AMD EPYC 9755).", "r²SCAN+rVV10 spin–orbit single point in our DFT code (108 atoms): 15 s on one H200.", "r²SCAN+rVV10 spin–orbit single point with a search for a lower electronic state in our DFT code, 4 runs (107 atoms): 27 to 176 s each on one H100."]}